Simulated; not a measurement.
{"formula": "Rb2KCoF6", "space_group": "C2/m", "property": "surface energy and band edges", "of": {"face": "(0 0 1)", "termination": "half a plane of K, with F at 1.23 Å beneath it as cut"}, "method": {"name": "r²SCAN+U (U = 2.3 eV on Co) on a slab", "program": "dft"}, "notes": ["The cut leaves half of one plane on each side, and a face that ends in a whole plane can have very different values.", "The cut breaks 18.0 Rb–F (2.88 to 3.37 Å) and 9.0 K–F (2.52 Å) bonds per nm², for the two new faces together.", "The slab is bare and stoichiometric. A learned potential (PET-OMat) chose its cut and starting positions, from which r²SCAN+U relaxed it.", "The remaining notes are on the crystal's structure and ground state.", "In our tests on five chlorides and bromides, the gap in r²SCAN with a U was up to 1.5 eV too narrow. We have tested no fluoride, whose gap may be several eV too narrow.", "r²SCAN+U can choose the wrong magnetic order, or give one to a crystal that really has none.", "With a U, an order of the d orbitals can distort a crystal far more than it really does."], "caution": "Some of these results are doubtful; see the notes after them.", "structure": {"cell": {"a": 10.757, "b": 6.196, "c": 6.255, "beta": 124.67}, "sites": [["Rb", "4i", 0.2477, 0, 0.7454], ["K", "2a", 0, 0, 0], ["Co", "2d", 0, 0.5, 0.5], ["F", "4i", 0.2831, 0, 0.2382], ["F", "8j", 0.0243, 0.2792, 0.3137]], "relaxed_in": "r²SCAN+U (U = 2.3 eV on Co)", "starting_structure": "a calculated one from the Materials Project", "slab": {"atoms": 40, "thickness_A": 10.3, "surface_cell": {"a": 6.2, "b": 10.76, "gamma": 90.0}}}, "values": {"surface_energy_J_per_m2": null, "ionisation_energy_eV": null, "electron_affinity_eV": null}, "ground_state": {"method": "r²SCAN+U", "program": "dft", "energy_above_hull_meV_per_atom": 0, "magnetic_order": "antiferromagnetic"}, "notes_on_the_results": {"notes": ["More than 3.5 Å below the face, neighbouring atoms move 0.7 Å against each other as the slab relaxes, so it may no longer be a piece of this crystal. So its figures are unreliable, and none is given as a value.", "In the slab, the orbitals that have a U started from the crystal's own filling. The free atoms were slightly shaken. Some or all of the outer Co ions ended in another filling than the crystal's. The outer ions' other fillings weren't searched, and one may lie lower.", "The remaining notes are on the crystal's structure and ground state.", "The crystal's relaxation began in space group Fm-3m with 10 atoms in the primitive cell, and didn't keep that symmetry.", "Against the structure on which the magnetic orders were first compared, the lowest one's relaxation strains the crystal by up to 1.1% and shifts atoms by up to 0.28 Å."], "on_the_method": {"known_error": "None applies, since it gives no value."}}, "run_times": {"this_property": ["The learned potential PET-OMat, first guess at the structure, which DFT may not use (20 atoms): 9 s on 4 vCPUs (Intel Xeon).", "The learned potential PET-OMat, screening and relaxations of candidate slabs, 3 runs (at most 96 atoms): from 1.9 min (1 face) to 9.4 min (12 faces) on 16 vCPUs (AMD EPYC), summing to 16 min.", "r²SCAN+U single point, 9 runs (spin-polarised): from 12 s (20 atoms, 40 k-points) to 5.2 min (100 atoms, 8 k-points, cell with vacuum) on 16 vCPUs, summing to 12 min.", "r²SCAN+U relaxation in a fixed cell, 8 runs (spin-polarised): from 25 s (20 atoms, 40 k-points, 5 steps) to 11 min (60 atoms, 6 k-points, cell with vacuum, 22 steps) on 16 vCPUs (AMD EPYC), summing to 30 min.", "r²SCAN+U single point with band energies (100 atoms, 8 k-points, bands at 17 k-points, spin-polarised, cell with vacuum): 4.4 min on 16 vCPUs (AMD EPYC).", "r²SCAN+U single point with band energies (20 atoms, 24 k-points, bands at 1 k-point, spin-polarised): 13 s on 4 vCPUs (AMD EPYC).", "HSE06 single point with band energies (20 atoms, 24 k-points, bands at 1 k-point, spin-polarised): 58 s on 16 vCPUs (Intel Xeon).", "Together these used 17 vCPU-hours.", "These runs were for 4 cuts of its faces together."]}}